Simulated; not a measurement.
{"formula": "Pd4AuSb", "space_group": "C2/m", "property": "Bader charges", "method": {"name": "r²SCAN, with Bader's analysis of the density", "program": "our DFT code", "known_error": "In our tests on over 100 crystals, our DFT code's and VASP's mean charges of an element differed by 0.01 e in the median, and by about 0.3 e at most, in perchlorates, where our DFT code's match a calculation with all the electrons."}, "notes": ["A Bader charge is not an oxidation state: in a salt it's usually smaller, and in an alloy it also counts how the atoms share the space.", "Our own script averages the atoms' charges, and gives any maximum of the density on a bond between two like atoms of a non-metal or metalloid to those atoms.", "Electrons between the atoms, as in an electride, count as an atom's unless the density has a maximum there.", "The values leave out spin–orbit coupling."], "values": {"mean_charges_e": {"Pd": -0.11, "Au": -0.23, "Sb": 0.66}, "mean_basin_volumes_Å3": {"Pd": 15.7, "Au": 17.6, "Sb": 17.1}}, "structure": {"cell": {"a": 4.875, "b": 8.569, "c": 4.842, "beta": 105.47}, "sites": [["Pd", "4g", 0, 0.3353, 0], ["Pd", "4h", 0, 0.1652, 0.5], ["Au", "2a", 0, 0, 0], ["Sb", "2d", 0, 0.5, 0.5]], "relaxed_in": "r²SCAN", "starting_structure": "a calculated one from the Alexandria database"}, "ground_state": {"method": "r²SCAN", "program": "our DFT code", "energy_above_hull_meV_per_atom": 50, "magnetic_order": "none"}, "run_times": {"this_property": ["Our DFT code, r²SCAN single point with Bader charges (6 atoms, 10×10×10 k-mesh): 35 s on 4 vCPUs (AMD EPYC)."]}}